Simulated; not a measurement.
{"formula": "CaSn2O5", "space_group": "P-1", "property": "vacancy", "of": {"defect": "O vacancy", "site": ["O", "2i", 0.3036, 0.371, 0.6477], "charge": 0}, "method": {"name": "r²SCAN supercell, relaxed in a fixed cell", "program": "dft", "known_error": "In 25 pure metals the vacancy's energy was 0.3 eV from the measured one on average and up to 1.1 eV off, and O's in twelve oxides 0.8 eV and up to 1.9; no alloy or metallic compound was checked, and of magnetic compounds only two oxides, whose O vacancies were 0.3 and 0.9 eV too high."}, "notes": ["It is in a supercell of 80 atoms that repeats every 10.0 Å.", "In the compound the chemical potential of O is at most its element's, and wherever it is lower, the vacancy costs less by as much.", "Only the neutral defect was calculated, though in a crystal with a gap a charged one may cost less.", "An element's sites are numbered in the order in which the structure lists them.", "The values leave out spin–orbit coupling.", "The remaining notes are on the crystal's structure and ground state.", "The gap of an oxide of Zn, Cd, In or tetravalent Sn in r²SCAN is often half the real one."], "caution": "The crystal's structure or ground state is in some doubt; see the notes after the results.", "structure": {"cell": {"a": 5.417, "b": 6.108, "c": 7.461, "alpha": 108.29, "beta": 92.13, "gamma": 114.24}, "sites": [["Ca", "2i", 0.3464, 0.7024, 0.2499], ["Sn", "1a", 0, 0, 0], ["Sn", "1b", 0, 0, 0.5], ["Sn", "2i", 0.3706, 0.7363, 0.7628], ["O", "2i", 0.0256, 0.669, 0.871], ["O", "2i", 0.2032, 0.0309, 0.2626], ["O", "2i", 0.263, 0.8581, 0.5656], ["O", "2i", 0.3036, 0.371, 0.6477], ["O", "2i", 0.407, 0.1786, 0.9767]], "relaxed_in": "r²SCAN", "starting_structure": "a guess, made by putting other elements into another crystal's structure, and relaxing or resizing it with learned potentials"}, "values": {"formation_energy_with_its_atom_put_in_its_element_eV": 3.57, "the_same_with_no_atom_moved_eV": 4.3, "element_as": "O₂ molecules", "change_of_net_moment_muB": 0.0}, "ground_state": {"method": "r²SCAN", "program": "dft", "energy_above_hull_meV_per_atom": 68, "magnetic_order": "none"}, "notes_on_the_results": {"notes": ["Of the sites that DFT relaxed, the cheapest is O4.", "Relaxing moves the nearest atoms: 2 Sn by between 0.38 Å inwards and 0.19 Å outwards; 1 Ca by 0.11 Å outwards. The only distance that shortens by 0.4 Å or more, to under 3.6 Å, is Ca–O, from 3.36 to 2.89 Å.", "The crystal's gap in r²SCAN is 2.50 eV, and the vacancy leaves 2.0 electrons in it, about 0.8 eV above the valence band.", "A learned potential (PET-OMat) gave DFT its first guesses, and found no other low minimum by pushing the atoms around this vacancy. From the undistorted crystal, DFT reached the same energy. Also relaxed: O3, 0.25 eV higher (its largest move is O's 0.33 Å, its shortest new contact is Ca–O at 2.93 Å and its highest filled level lies about 1.0 eV above the valence band); O1, 0.31 eV higher (its largest move is Sn's 0.57 Å, its shortest new contact is Ca–O at 2.88 Å and its highest filled level lies about 0.8 eV above the valence band); O5, 0.60 eV higher (its largest move is O's 0.31 Å and its highest filled level lies about 1.3 eV above the valence band). A further site was relaxed only with that potential, which puts O2 higher, though it can misrank them.", "The remaining notes are on the crystal's structure and ground state.", "Learned potentials relaxed some other structures of this formula and put them higher, and DFT didn't calculate them, so one may still be lower."]}, "run_times": {"this_property": ["The learned potential PET-OMat, relaxations of a supercell with a vacancy (79 atoms, 5 defect positions): 90 s on 16 vCPUs (AMD EPYC).", "r²SCAN relaxation in a fixed cell, 9 runs (8 k-points): from 30 s (79 atoms, 6 steps) to 52 s (79 atoms, 8 steps) on 16 vCPUs (AMD EPYC), summing to 6.5 min.", "r²SCAN single point, 21 runs (79 atoms): from 17 s (8 k-points) to 59 s (8 k-points, spin-polarised) on 16 vCPUs (AMD EPYC), summing to 13 min.", "r²SCAN single point, 2 runs (16 atoms): 9 s (40 k-points) and 17 s (90 k-points) on 4 vCPUs (AMD EPYC).", "Together these used 5.7 vCPU-hours.", "Its runs, timed or not, include those on the perfect crystal, but not any shared ones behind its element's energy."]}}